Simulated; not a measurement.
{"formula": "C5H5CuN3O6", "space_group": "C2/c", "property": "electric field gradients and quadrupole couplings", "method": {"name": "r²SCAN+rVV10", "program": "dft", "known_error": "In our tests on 74 crystals, none a known magnet or with a U, 83 quadrupole couplings lay typically 10% from the measured ones, but small ones can be far off, and in four salts with nearly degenerate d orbitals Fe's Mössbauer splittings were mostly 1.6 to 3 times too large."}, "notes": ["The gradients are for atoms at rest. Vzz is the tensor's principal value of largest size. A coupling is the size of eQVzz/h, for the isotope's tabulated quadrupole moment Q (Stone, IAEA, INDC(NDS)-0833, 2021). A site's number counts its element's sites in the structure's order.", "The gradients are those of the magnetic state, whose order, uneven filling of the orbitals or slight distortion can give a site a gradient or an asymmetry that the structure's symmetry forbids. Where it makes a site's atoms differ, the largest is given. An NQR line leaves out the hyperfine field of that order, which would split it.", "Our tests had no ²H, and no ¹⁴N in a molecule. Where water or a CH₃, NH₃ or NH₄ group turns, a measured coupling is an average, and can be far smaller.", "The remaining notes are on the crystal's structure and ground state.", "Without a U, the gap in r²SCAN+rVV10 of a compound with moments on an open d shell can be several times too narrow.", "r²SCAN+rVV10 can choose the wrong magnetic order, or give one to a crystal that really has none."], "caution": "Some of these results are doubtful; see the notes after them.", "values": {"sites": {"Cu": {"Vzz_1e21_V_per_m2": -14.0, "asymmetry": 0.39, "Vzz_axis": "towards a neighbouring O", "isotope": "63Cu", "quadrupole_coupling_size_MHz": 74.7, "highest_NQR_line_MHz": 38.3}, "C1": {"Vzz_1e21_V_per_m2": 3.37, "asymmetry": 0.9}, "C2": {"Vzz_1e21_V_per_m2": 3.32, "asymmetry": 0.89}, "C3": {"Vzz_1e21_V_per_m2": 2.43, "asymmetry": 0.87}, "C4": {"Vzz_1e21_V_per_m2": 3.22, "asymmetry": 0.84}, "C5": {"Vzz_1e21_V_per_m2": 3.28, "asymmetry": 0.41}, "O1": {"Vzz_1e21_V_per_m2": 20.8, "asymmetry": 0.94, "isotope": "17O", "quadrupole_coupling_size_MHz": 12.9, "highest_NQR_line_MHz": 3.43}, "O2": {"Vzz_1e21_V_per_m2": 20.5, "asymmetry": 0.99, "isotope": "17O", "quadrupole_coupling_size_MHz": 12.7, "highest_NQR_line_MHz": 3.36}, "O3": {"Vzz_1e21_V_per_m2": 21.7, "asymmetry": 0.22, "isotope": "17O", "quadrupole_coupling_size_MHz": 13.4, "highest_NQR_line_MHz": 4.0}, "O4": {"Vzz_1e21_V_per_m2": 10.3, "asymmetry": 0.63, "isotope": "17O", "quadrupole_coupling_size_MHz": 6.36, "highest_NQR_line_MHz": 1.79}, "O5": {"Vzz_1e21_V_per_m2": -13.0, "asymmetry": 0.29, "isotope": "17O", "quadrupole_coupling_size_MHz": 8.08, "highest_NQR_line_MHz": 2.38}, "O6": {"Vzz_1e21_V_per_m2": -13.2, "asymmetry": 0.81, "isotope": "17O", "quadrupole_coupling_size_MHz": 8.2, "highest_NQR_line_MHz": 2.24}, "N1": {"Vzz_1e21_V_per_m2": 0.87, "asymmetry": 0.02, "isotope": "14N", "quadrupole_coupling_size_MHz": 0.428, "highest_NQR_line_MHz": 0.323}, "N2": {"Vzz_1e21_V_per_m2": -6.75, "asymmetry": 0.42, "isotope": "14N", "quadrupole_coupling_size_MHz": 3.33, "highest_NQR_line_MHz": 2.85}, "N3": {"Vzz_1e21_V_per_m2": -6.78, "asymmetry": 0.34, "isotope": "14N", "quadrupole_coupling_size_MHz": 3.35, "highest_NQR_line_MHz": 2.8}, "H1": {"Vzz_1e21_V_per_m2": 2.8, "asymmetry": 0.07, "isotope": "2H", "quadrupole_coupling_size_MHz": 0.193, "highest_NQR_line_MHz": 0.148}, "H2": {"Vzz_1e21_V_per_m2": 2.7, "asymmetry": 0.08, "isotope": "2H", "quadrupole_coupling_size_MHz": 0.187, "highest_NQR_line_MHz": 0.144}, "H3": {"Vzz_1e21_V_per_m2": 2.74, "asymmetry": 0.06, "isotope": "2H", "quadrupole_coupling_size_MHz": 0.189, "highest_NQR_line_MHz": 0.145}, "H4": {"Vzz_1e21_V_per_m2": 3.36, "asymmetry": 0.13, "isotope": "2H", "quadrupole_coupling_size_MHz": 0.232, "highest_NQR_line_MHz": 0.182}, "H5": {"Vzz_1e21_V_per_m2": 3.62, "asymmetry": 0.12, "isotope": "2H", "quadrupole_coupling_size_MHz": 0.25, "highest_NQR_line_MHz": 0.195}}}, "structure": {"cell": {"a": 20.309, "b": 6.21, "c": 13.231, "beta": 100.37}, "sites": [["Cu", "8f", 0.1367, 0.0649, 0.1525], ["C", "8f", 0.1062, 0.1977, 0.933], ["C", "8f", 0.1074, 0.1623, 0.8298], ["C", "8f", 0.1513, 0.138, 0.4713], ["C", "8f", 0.1517, 0.1756, 0.3683], ["C", "8f", 0.1794, 0.291, 0.5559], ["O", "8f", 0.0068, 0.1129, 0.1262], ["O", "8f", 0.013, 0.4559, 0.3649], ["O", "8f", 0.0892, 0.3427, 0.15], ["O", "8f", 0.1746, 0.2255, 0.6462], ["O", "8f", 0.2058, 0.4605, 0.5353], ["O", "8f", 0.2355, 0.2137, 0.1734], ["N", "8f", 0.0253, 0.3027, 0.1367], ["N", "8f", 0.1288, 0.0482, 0.0022], ["N", "8f", 0.1307, 0.0231, 0.2988], ["H", "8f", 0.0876, 0.3463, 0.9595], ["H", "8f", 0.0901, 0.2833, 0.772], ["H", "8f", 0.1703, 0.3257, 0.3424], ["H", "8f", 0.231, 0.3468, 0.1326], ["H", "8f", 0.2346, 0.2607, 0.7614]], "relaxed_in": "r²SCAN+rVV10", "starting_structure": "a measured one from the Crystallography Open Database"}, "ground_state": {"method": "r²SCAN+rVV10", "program": "dft", "energy_above_hull_meV_per_atom": 372, "magnetic_order": "antiferromagnetic", "kind_of_order_is_decided_in_this_method": false}, "notes_on_the_results": {"notes": ["By Löwdin's projections, Cu's d orbitals hold 9.29 electrons, and dxy + dx²−y² − (dxz + dyz)/2 − dz² is −0.58, with z along the axis of Vzz. These counts move charge from anions to cations, so they compare only between sites with like neighbours, and to about 0.03 electron. A positive imbalance makes Vzz more positive, but uneven p orbitals, which aren't counted, often outweigh it.", "Where the asymmetry is near 1, Vzz's sign and axis say little.", "The remaining notes are on the crystal's structure and ground state.", "Its volume ends 6% smaller than in the measured structure from which it began. The calculation leaves out thermal and zero-point expansion.", "The magnetic order is undecided, since the lowest states are too close to rank with confidence."]}, "run_times": {"this_property": ["r²SCAN+rVV10 single point with electric field gradients (80 atoms, 60 k-points, spin-polarised): 4.1 min on 16 vCPUs (AMD EPYC).", "r²SCAN+rVV10 single point (80 atoms, 60 k-points, spin-polarised): 4.1 min on 16 vCPUs (AMD EPYC).", "Together these used 2.2 vCPU-hours."]}}